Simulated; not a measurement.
{"fragment": "H2", "formula": "H2", "covered_by": "CH2CHCH2*, 2 in the cell, or 1.8 a nm²", "face": "Mo(110)", "about": "Part of a network of reactions for the thermal atomic layer deposition of Mo on itself. The slab was cut from the crystal at rev-vdW-DF2's lattice (a = 3.149 Å), and is 6.7 Å thick, with its lowest 50% of atoms held. In rev-vdW-DF2's tests of this slab with Cl, CO and an adatom, a finer k-mesh than the energies' moved an energy of adsorption by up to 0.03 eV (1.5%), a wider cell (where the site was the same) by 0.02 eV (0.8%), and more held layers by 0.02 eV (0.9%), where the percentages are of those energies' mean size. ", "method": "Plane-wave PAW DFT in our DFT code. rev-vdW-DF2 made the structures and vibrations, from starts that learned potentials proposed, and r²SCAN+rVV10, optB88-vdW and RPBE are single points on those structures. optB88-vdW is close kin to rev-vdW-DF2, so their agreement shows little. RPBE has no dispersion, so it binds large fragments too weakly, to the slab and to each other. A star marks what is adsorbed. Energies are electronic, with no zero-point energy unless they say so. PET-MAD ran with D3 dispersion. The slab is Mo64, with its lowest 32 atoms held, in a cell of 1.12 nm² by 22.5 Å, with a dipole correction. Its k-mesh is 2×2 shifted for structures and 3×3 for energies, which are extrapolated from a Gaussian smearing of 0.2 eV. Each energy had a search for lower electronic states. rev-vdW-DF2's also tested for a magnet, and the other methods have spin only where it found one. In a bond or a structure the slab's atoms are marked (s) and the layer's (l), and z is from the slab's highest atom under the layer alone. Atoms count as bonded within 1.22 times the sum of their covalent radii plus 0.1 Å, and hollows of different stacking aren't told apart. Wavenumbers are with the slab held still, so by the reduced mass the stretch of a bond to one of its atoms is too low, by up to about half where that atom is much the lighter. The layer is held still too, so the stretch of a heavy atom's bond to one of its light atoms can be several times too low. The layer's copies are spectators, and whatever the equation names is added to them. Every structure has that same count, which stay whole on the slab but are arranged anew, and its energy is taken against the layer alone, as its own search arranged it, which needn't be the lowest way. What is added can squeeze the spectators into the rest of a small cell, which can cost more than on a wide face at this coverage. Only a metal atom that is added, bare or in a complex, may bond to spectators, and not if one of its ligands is their like. Any other bond to one counts as another species, and so as another step. Whether such a layer would form, or last at a process's temperature, isn't tested here.", "the_layer_alone_in_rev-vdW-DF2": {"copies_by_their_bonds": {"C to 1 Mo; C to 2 Mo; C to 3 Mo; H to 1 Mo (×2)": 2}}, "known_errors": ["Against 9 binding energies of H, O and small molecules on Ru, Rh and Ir, derived from measurements, the mean absolute error was 0.33 eV (29% of the mean size) in rev-vdW-DF2, 0.49 (43%) in r²SCAN+rVV10, 0.33 (29%) in optB88-vdW and 0.29 (25%) in RPBE. In rev-vdW-DF2, all of them were too strong. RPBE's error is mostly that of NH₃ and two alkanes, which it binds too weakly or not at all. In rev-vdW-DF2, 7 differences between them of over 0.2 eV (0.61 on average) were 25% off, and 100% had the right sign. So rev-vdW-DF2 missed our pass mark (0.2 eV and 25%, with differences under 50% off and 85% right in sign). Trends between faces are barely tested. No measured case had a halogen, a precursor or a large ligand, or was on Mo or a compound.", "That check is of clean faces. Among spectators only two values were checked, water's binding among O on Ru and CO's barrier to burning among O on Rh (with 0.44 of a layer, against the measured 0.5), and the mean absolute error was 0.18 eV (20% of the mean size) in rev-vdW-DF2, 0.33 (37%) in r²SCAN+rVV10, 0.18 (21%) in optB88-vdW and 0.27 (30%) in RPBE. These are too few for a pass.", "A lower arrangement may exist. A fragment that is no step's reactant has seldom had such a start.", "Of 161 random states and tops on covered faces, a search twice as long from another seed found one lower by over 0.1 eV for 29 (18%), by 1.12 eV at most, and only a higher one for 25. It found one for 1 of the 2 that had none.", "In 14 random cases with no spin in the narrower cells, VASP's r²SCAN+rVV10 gave the saddles' heights over their two ends within 0.008 eV of this program's on average (1.0% of their mean size), and 0.04 eV at worst."], "search": "The learned potential PET-MAD relaxed 56 starts, and then 32 changes to the lowest. The starts brought the free molecule down onto the layer or into a hole in it, or took its poses from the clean face, so a lower form may lie behind a barrier. Some were set aside, as it broke up (3 starts). Another learned potential relaxed the lowest again. DFT relaxed 6 of the proposed structures.", "reaction": "H2(g) → H2*", "its_energy_eV": {"covered": {"rev-vdW-DF2": -0.39, "r²SCAN+rVV10": -0.49, "optB88-vdW": -0.34, "RPBE": -0.16, "range": "0.33 eV, 96% of their mean size (0.15 eV without RPBE)", "signs": "agree"}, "clean": {"rev-vdW-DF2": -0.4, "r²SCAN+rVV10": -0.49, "optB88-vdW": -0.35, "RPBE": -0.21}}, "rise_from_the_clean_face_eV": {"rev-vdW-DF2": 0.01, "r²SCAN+rVV10": 0.0, "optB88-vdW": 0.01, "RPBE": 0.04, "range": "0.04 eV, of values near zero (0.01 eV without RPBE)", "signs": "too near zero to tell"}, "entrance": "PET-MAD pressed the molecule through the layer onto the slab and lifted it off in several ways, and DFT relaxed only the highest point of the lowest one or two, with the height of its centre held and springs that keep its bonds from stretching far, which can raise it. A point whose layer then moved by over 0.8 Å is passed over, so the easiest way in may be lower. It lay 4.1 Å from the slab, and at -0.05 eV against the free molecule in rev-vdW-DF2. So no clear barrier over the gas was seen, but the potential may hide one further in.", "in_rev-vdW-DF2": {"bonded": "H to 1 Mo (×2)", "bonded_on_the_clean_face": "H to 1 Mo (×2)", "bonds_to_the_slab_Å": {"H1–Mo(s)": [1.91], "H2–Mo(s)": [1.9]}, "own_bonds_Å": {"H1–H2": 0.87}, "bader_charge_e": -0.17, "bader_charges_e": {"H1": -0.09, "H2": -0.09}, "work_function_eV": {"the_layer_alone": 3.99, "with_it": 3.9}, "wavenumbers_cm-1": "222 280 335 850 1509 2523", "to_the_nearest_spectators_Å": ["H2–H(l) 2.77", "H2–H(l) 2.83"], "structure_Å": "H1 0.00 0.00 1.84; H2 -0.52 0.70 1.79; Mo(s) -0.11 0.34 -0.03; H(l) -3.12 -0.24 1.93; H(l) -0.79 3.51 1.95"}, "doubts": ["Some of these results are doubtful; see the notes after them."], "notes_on_the_results": {"doubts": ["On PET-MAD 17 of 40 starts of H2* on the clean face broke up, so it may split as it lands. Its state is only the lowest that stayed whole."]}, "run_times": ["a search for a fragment's layers with the learned potential PET-MAD (128 atoms): 2,305 s on 16 vCPUs (AMD EPYC).", "anneals by molecular dynamics, and relaxations with a learned potential, and not DFT (80 atoms): 103 s on one shared H100.", "relaxations with a learned potential, and not DFT, 2 runs (80 to 82 atoms): 1 s each on one shared H100.", "rev-vdW-DF2 relaxation of a slab in our DFT code, 10 runs (80 to 82 atoms): 66 to 306 s each on 16 vCPUs (AMD EPYC, Intel Xeon).", "rev-vdW-DF2 single point on a slab in our DFT code, with a search for lower electronic states, 6 runs (80 to 82 atoms): 27 to 901 s each on 16 vCPUs (AMD EPYC, Intel Xeon).", "a search for a fragment's poses with the learned potential PET-MAD (66 atoms): 113 s on 16 vCPUs (AMD EPYC).", "a search for a fragment's poses among spectators with the learned potential PET-MAD (82 atoms): 446 s on 16 vCPUs (Intel Xeon).", "r²SCAN+rVV10 single point on a slab in our DFT code, with a search for lower electronic states, 4 runs (80 to 82 atoms): 139 to 774 s each on 16 vCPUs (AMD EPYC, Intel Xeon).", "optB88-vdW single point on a slab in our DFT code, with a search for lower electronic states, 4 runs (80 to 82 atoms): 49 to 58 s each on 16 vCPUs (AMD EPYC).", "RPBE single point on a slab in our DFT code, with a search for lower electronic states, 4 runs (80 to 82 atoms): 39 to 84 s each on 16 vCPUs (AMD EPYC, Intel Xeon).", "rev-vdW-DF2 force constants of an adsorbate by finite differences in our DFT code (82 atoms): 364 s on 16 vCPUs (Intel Xeon).", "rev-vdW-DF2 relaxation with a molecule's height held in our DFT code, with the learned potential PET-MAD choosing the steps, 2 runs (82 atoms): 68 to 87 s each on 16 vCPUs (AMD EPYC)."]}